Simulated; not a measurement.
{"subject": "Segregation of P in place of Ni to the coincidence interface of NiAl(110) with Si-terminated 3C-SiC(111)", "series": ["Guests in place of Ni at the coincidence interface of NiAl(110) with Si-terminated 3C-SiC(111), in which the guest changes", "P in place of Ni at the interfaces of NiAl (CsCl type), in which the other material or the faces that meet changes"], "method": "Plane-wave PAW r²SCAN, at a cutoff of 480 eV, with no spin–orbit coupling, zero-point energy or entropy. The periodic cell has 232 sites and one guest for every 1.16 nm² of the interface, 8.1 Å from its images. Its size is fixed, and its second interface, whose atoms are held, is 12.2 Å away across the NiAl. The learned potential PET-MAD proposed forms at the interface from 82 starts. r²SCAN relaxed 8 of those forms, mostly the likeliest to be lowest. The perfect crystal, in a cell of 128 sites, was searched likewise. Throughout, the perfect crystal included, the guest replaces one Ni atom. It may prefer another sort of site, which isn't compared here. A guest beside a vacancy wasn't tried, and a large one may lie lower there. Nor was it tried on the sites of the SiC or inside that, where it may lie lower. Relaxations ran to 0.015 eV/Å, looser than the program's default, on 3 k-points with a Gaussian smearing of 0.25 eV. Each energy is a single point on 22 k-points, at a smearing of 0.15 eV, with a search for lower electronic states, extrapolated to no smearing. In those the program solves a few k-points and interpolates to the rest, which isn't its default, and the search's trials take a coarser mesh. The other cells' meshes are about as dense. The other methods are such single points on r²SCAN's lowest structures, scaled to their own volume of NiAl: PBEsol (390 eV, lengths × 0.9993) and RPBE (390 eV, lengths × 1.0186). Neighbours are an element's atoms up to 1.25 times as far as its nearest. A Bader charge is left out where the program warned that the basins are ill-defined. A segregation energy is a form's energy less that of the guest's lowest form in the perfect crystal, so a negative one means that the interface binds it. Whether the guest would dissolve or precipitate isn't tested.", "known_errors": "In our tests on 6 cases at interfaces, twice the area moved the lowest segregation energy by 0.04 eV on average (8% of the mean size, and at most 0.11 eV), and the change in the work of separation by 0.07 eV on average (8% of the mean size, and at most 0.18 eV). Harder searches on other potentials found a form over 0.05 eV lower, in the bulk or at the interface, in none of 20 random cases, and on the faces in 4 of 20. None of those tests had a compound wire or SiO2. ", "lab_check": "Too few measurements could be compared to pass or fail our segregation energies at interfaces. Against the only one, a loosely measured enthalpy at Al's interface with Al₂O₃, r²SCAN bound the guest too weakly, by 57% of the measured size.", "clean_interface": {"method": "r²SCAN", "surface_cells_of_wire_and_partner": [10, 14], "angle_between_their_shortest_lattice_vectors_deg": 10.9, "wire_strain_percent": 0, "partner_principal_strains_percent": [1.4, -0.6], "wire_thickness_A": 12.2, "partner_thickness_A": 10.4, "wire_atoms_in_a_full_layer": 20, "wire_atoms_added_at_the_interface": 0, "wires_outer_layers": [{"atoms": 20, "spacing_from_the_partners_first_layer_A": 2.3}], "pairs_across_the_interface": {"Al-C": {"shortest_A": 3.08}, "Al-Si": {"shortest_A": 2.46, "within_2.78_A": {"pairs_per_nm2": 5.2, "mean_A": 2.58}}, "Ni-C": {"shortest_A": 2.21, "within_2.4_A": {"pairs_per_nm2": 0.9, "mean_A": 2.21}}, "Ni-Si": {"shortest_A": 2.33, "within_2.82_A": {"pairs_per_nm2": 11.2, "mean_A": 2.45}}}, "work_of_separation_J_m2": 3.04, "work_of_adhesion_against_a_perfect_face_J_m2": 3.04, "work_of_parting_one_layer_within_the_wire_J_m2": 3.46, "found_by": "learned potentials' searches over translations and the number of the wire's formula units, with the lowest forms relaxed in r²SCAN. The orientation and termination were chosen, and the interface was kept sharp."}, "in_the_perfect_crystal": [{"form": "in place of Ni", "r²SCAN": {"site_without_the_guest": {"neighbours": "8 Al at a mean 2.48 Å and 6 Ni at a mean 2.86 Å", "Voronoi_volume_A3": 11.7}, "guest_to_neighbours_A": {"Al": [2.55, 2.55, 2.55, 2.55, 2.55, 2.55, 2.56, 2.56], "Ni": [2.88, 2.89, 2.89, 2.9, 2.9, 2.9]}, "guest_Voronoi_volume_A3": 12.6, "largest_move_of_the_host_A": 0.08, "guest_Bader_charge_e": -2.03, "guest_Hirshfeld_moment_muB": 0.0}, "PBEsol": {"guest_Hirshfeld_moment_muB": 0.0}, "RPBE": {"guest_Hirshfeld_moment_muB": 0.0}}], "at_the_interface": [{"form": "in place of Ni, 0.8 Å from the plane", "such_places_per_nm2": 0.86, "r²SCAN": {"site_without_the_guest": {"neighbours": "6 Al at a mean 2.50 Å, 1 Si at a mean 2.42 Å, 4 Ni at a mean 2.93 Å and 3 C at a mean 3.54 Å", "Voronoi_volume_A3": 13.3}, "guest_off_that_site_A": 0.79, "guest_to_neighbours_A": {"Si": [2.22], "Al": [2.3, 2.41, 2.53], "Ni": [2.34], "C": [3.01, 3.28, 3.41]}, "guest_Voronoi_volume_A3": 14.8, "largest_move_of_the_host_A": 0.27, "guest_Bader_charge_e": -1.95, "guest_Hirshfeld_moment_muB": 0.0, "segregation_energy_eV": -1.48}, "PBEsol": {"guest_Hirshfeld_moment_muB": 0.0}, "RPBE": {"guest_Hirshfeld_moment_muB": 0.0}}, {"form": "in place of Ni, 1.2 Å from the plane", "such_places_per_nm2": 0.86, "r²SCAN": {"site_without_the_guest": {"neighbours": "1 Si at a mean 2.35 Å, 6 Al at a mean 2.47 Å and 4 Ni at a mean 2.89 Å", "Voronoi_volume_A3": 12.8}, "guest_off_that_site_A": 0.51, "guest_to_neighbours_A": {"Si": [2.25], "Al": [2.39, 2.48, 2.59, 2.78, 2.89, 2.97], "Ni": [2.48], "C": [3.11, 3.31, 3.43]}, "guest_Voronoi_volume_A3": 14.6, "largest_move_of_the_host_A": 0.25, "guest_Bader_charge_e": -1.9, "guest_Hirshfeld_moment_muB": 0.0, "segregation_energy_eV": -1.46}}, {"form": "in place of Ni, 0.8 Å from the plane", "such_places_per_nm2": 0.86, "r²SCAN": {"site_without_the_guest": {"neighbours": "1 Si at a mean 2.33 Å, 6 Al at a mean 2.47 Å and 4 Ni at a mean 2.85 Å", "Voronoi_volume_A3": 12.5}, "guest_off_that_site_A": 0.6, "guest_to_neighbours_A": {"Si": [2.21], "Ni": [2.36], "Al": [2.41, 2.44, 2.6, 2.79, 2.92]}, "guest_Voronoi_volume_A3": 14.5, "largest_move_of_the_host_A": 0.29, "guest_Bader_charge_e": -1.96, "guest_Hirshfeld_moment_muB": 0.0, "segregation_energy_eV": -1.42}}, {"form": "in place of Ni, 0.8 Å from the plane", "such_places_per_nm2": 0.86, "r²SCAN": {"site_without_the_guest": {"neighbours": "6 Al at a mean 2.48 Å, 1 Si at a mean 2.39 Å and 4 Ni at a mean 2.85 Å", "Voronoi_volume_A3": 12.9}, "guest_off_that_site_A": 0.73, "guest_to_neighbours_A": {"Si": [2.19], "Al": [2.33, 2.36, 2.57], "Ni": [2.35]}, "guest_Voronoi_volume_A3": 14.6, "largest_move_of_the_host_A": 0.31, "guest_Bader_charge_e": -2.01, "guest_Hirshfeld_moment_muB": 0.0, "segregation_energy_eV": -1.38}}, {"form": "in place of Ni, 1.1 Å from the plane", "such_places_per_nm2": 0.86, "r²SCAN": {"site_without_the_guest": {"neighbours": "6 Al at a mean 2.50 Å, 1 Si at a mean 2.40 Å and 4 Ni at a mean 2.91 Å", "Voronoi_volume_A3": 13.1}, "guest_off_that_site_A": 0.41, "guest_to_neighbours_A": {"Si": [2.3], "Al": [2.4, 2.57, 2.58, 2.65, 2.89, 2.91], "Ni": [2.55, 2.97], "C": [3.07, 3.3, 3.6]}, "guest_Voronoi_volume_A3": 14.4, "largest_move_of_the_host_A": 0.33, "guest_Bader_charge_e": -1.84, "guest_Hirshfeld_moment_muB": 0.0, "segregation_energy_eV": -1.25}}, {"form": "in place of Ni, 1.0 Å from the plane (the roomiest site)", "such_places_per_nm2": 0.86, "r²SCAN": {"site_without_the_guest": {"neighbours": "6 Al at a mean 2.53 Å, 2 Si at a mean 2.69 Å, 4 Ni at a mean 2.96 Å and 1 C at a mean 2.94 Å", "Voronoi_volume_A3": 13.4}, "guest_off_that_site_A": 0.73, "guest_to_neighbours_A": {"Al": [2.31, 2.54, 2.62, 2.69], "Si": [2.34], "Ni": [2.44, 2.53], "C": [3.05, 3.47, 3.56]}, "guest_Voronoi_volume_A3": 14.3, "largest_move_of_the_host_A": 0.58, "guest_Hirshfeld_moment_muB": 0.0, "segregation_energy_eV": -1.01}}, {"form": "in place of Ni, 3.3 Å from the plane (the tightest site)", "such_places_per_nm2": 0.86, "r²SCAN": {"site_without_the_guest": {"neighbours": "8 Al at a mean 2.47 Å and 6 Ni at a mean 2.88 Å", "Voronoi_volume_A3": 11.6}, "guest_to_neighbours_A": {"Al": [2.47, 2.47, 2.52, 2.56, 2.56, 2.56, 2.64, 2.69], "Ni": [2.47, 2.54, 2.91, 3.06]}, "guest_Voronoi_volume_A3": 12.3, "largest_move_of_the_host_A": 0.21, "guest_Bader_charge_e": -2.02, "guest_Hirshfeld_moment_muB": 0.0, "segregation_energy_eV": -0.07}}], "lowest_form": {"segregation_energy_eV": {"r²SCAN": -1.48, "PBEsol": -1.23, "RPBE": -1.34}, "agreement": "The methods agree on the sign. In r²SCAN, PBEsol and RPBE the interface binds the guest. They span 0.25 eV, or 17% of the largest."}, "cohesion": {"method": "The cell is parted between its two materials by 13 Å of vacuum, with a dipole correction, and relaxed. The change in the work of separation is the guest's energy on the faces less that in its lowest form at the interface (Rice and Wang's measure), so a positive one strengthens it and a negative one embrittles it. This is ideal brittle parting, with no plasticity, and it matters only as far as the guest gathers there. r²SCAN relaxed 4 of the potential's forms on the faces. The two materials stay joined at the cell's second interface.", "lab_check": "This sort missed its lab check, of the sign of a guest's effect on adhesion. With the guest in the lowest form that counted on either face, r²SCAN (in some cases r²SCAN+rVV10) had the right sign in 12 of 13 cases where it lowers a measured adhesion, and in 6 of 11 where it raises one (3 of 11 before we found values on oxides' faces unsound, and stopped counting them). With the guest kept on the wire's face those were 9 of 13 and 9 of 11. Most of the measurements are loose, and a bare face can be far more reactive than a real one.", "doubts": ["Some of these results are doubtful; see the notes after them."], "with_the_guest_on_the_face_of_the_wire": {"form": "1.0 Å beyond the outermost plane of the face of NiAl, with one Ni site left empty 1.6 Å away", "r²SCAN": {"site_without_the_guest": {"neighbours": "6 Al at a mean 2.46 Å and 4 Ni at a mean 2.84 Å"}, "guest_off_that_site_A": 1.6, "guest_to_neighbours_A": {"Ni": [2.23], "Al": [2.38, 2.39, 2.95]}, "largest_move_of_the_host_A": 0.19, "guest_Bader_charge_e": -1.42, "guest_Hirshfeld_moment_muB": 0.0, "change_in_work_function_eV": 0.05, "segregation_energy_eV": -2.02}, "PBEsol": {"guest_Hirshfeld_moment_muB": 0.0}, "RPBE": {"guest_Hirshfeld_moment_muB": 0.0}, "change_in_work_of_separation_eV_per_guest": {"r²SCAN": -0.54, "PBEsol": -0.48, "RPBE": -0.39}, "at_this_coverage": {"r²SCAN": {"J_m2": -0.07, "percent_of_the_clean_work": -2.5}}, "agreement": "The methods agree on the sign. In r²SCAN, PBEsol and RPBE it lowers the work of this parting, which isn't the easiest. They span 0.15 eV, or 28% of the largest."}, "with_the_guest_on_the_face_of_the_other_material": {"form": "1.7 Å beyond the outermost plane of the face of SiC, with one Ni site left empty on the other face", "r²SCAN": {"site_without_the_guest": {"neighbours": "6 Al at a mean 2.46 Å and 4 Ni at a mean 2.84 Å"}, "guest_to_neighbours_A": {"Si": [2.37, 2.37, 2.38], "C": [3.04, 3.05, 3.06]}, "largest_move_of_the_host_A": 0.16, "guest_Bader_charge_e": -1.11, "guest_Hirshfeld_moment_muB": 0.04, "change_in_work_function_eV": 0.04, "segregation_energy_eV": -3.23}, "PBEsol": {"guest_Hirshfeld_moment_muB": 0.06}, "RPBE": {"guest_Hirshfeld_moment_muB": 0.05}, "change_in_work_of_separation_eV_per_guest": {"r²SCAN": -1.75, "PBEsol": -1.95, "RPBE": -1.75}, "at_this_coverage": {"r²SCAN": {"J_m2": -0.24, "percent_of_the_clean_work": -8.0}}, "agreement": "The methods agree on the sign. In r²SCAN, PBEsol and RPBE it lowers the work of separation of the interface. They span 0.20 eV, or 10% of the largest."}, "notes_on_the_results": {"doubts": ["In r²SCAN, PBEsol and RPBE, on the faces, the cell without the guest is magnetic, and the guest can change its moments."]}}, "structure": {"about": "The lowest form at the interface, relaxed in r²SCAN, in Å, from the guest outwards. The interface is normal to z.", "cell": [[0.0, 8.099, 0.0], [-14.318, 0.0, 0.0], [-0.861, 0.556, 22.527]], "atoms": "P 0.00 0.00 0.00; Si 0.06 -0.50 2.16; Al -0.76 -2.11 -0.52; Ni -2.30 0.09 -0.43; Al -0.69 2.27 -0.43; Al -0.68 0.09 -2.43; C 0.40 1.24 2.72; Al 2.33 -1.97 -0.42; Al 2.23 2.14 -0.39; Al 2.25 0.08 -2.34; Ni 0.84 -1.98 -2.48; C -1.64 -1.13 2.61; Si -0.96 2.39 2.04; Ni 0.80 2.20 -2.46; C 1.44 -1.68 2.59; Si 2.09 1.80 2.04; Si -2.96 0.04 1.86; Ni 3.79 -0.02 -0.28; Ni -2.15 -1.90 -2.50; Ni -2.10 2.11 -2.40; Si 3.14 -1.07 1.94; Ni 0.89 -3.86 -0.44; Si -1.97 -2.91 1.96; Si 1.07 -3.45 1.90; Al -3.60 -1.91 -0.49; C -2.68 1.79 2.57; Al -3.59 2.14 -0.48; Al -3.58 0.11 -2.48; Ni 0.81 0.07 -4.33; C 3.46 0.64 2.66; Ni -2.22 -3.87 -0.29; Al -0.69 -3.94 -2.44; Si 0.41 1.23 4.57; Ni 3.67 2.07 -2.37; Ni 3.73 -1.96 -2.43; Al -0.67 -1.93 -4.43; Si -1.65 -1.11 4.51; C -0.60 4.11 2.66; Ni -2.12 0.10 -4.47; Al -0.65 2.12 -4.44; Si 1.44 -1.68 4.51; C 2.44 3.55 2.62; Ni -5.04 0.15 -0.42; Al 2.28 -3.97 -2.43; Al 2.27 -1.93 -4.43; C -1.30 0.64 5.14; C -4.68 -0.56 2.54; Al 2.25 2.11 -4.44; Si -4.06 2.99 1.94; C 1.77 0.06 5.16; Si -2.67 1.79 4.48; Ni 3.82 -3.98 -0.46; Al 5.16 2.08 -0.46; Al 5.20 -1.99 -0.45; C -0.26 -2.24 5.14; C 4.49 -2.26 2.56; Si 5.14 1.18 2.01; Al 5.16 0.06 -2.36; C -3.67 -3.42 2.65; Ni 3.69 0.08 -4.39; Si 3.47 0.63 4.53; Al -3.56 -3.95 -2.40; Si -5.04 -2.34 1.95; Ni -4.99 -1.89 -2.50; Ni -4.99 2.09 -2.50; Ni 0.80 -3.96 -4.43; C 0.76 2.97 5.16; Al -3.56 -1.93 -4.51; Al -3.51 2.13 -4.47; Si 4.10 4.09 1.85; Si -0.60 4.12 4.53; Si 2.45 3.54 4.50; Ni -2.12 -3.94 -4.43; Ni -4.94 -3.92 -0.17; C -3.34 -1.67 5.12; Si -6.02 0.61 1.91; Al -0.62 0.11 -6.43; C 2.80 -2.82 5.12; Si -4.70 -0.53 4.45; Ni 6.51 0.02 0.38; C -2.31 3.53 5.13; Ni 0.79 -1.93 -6.35; Al -6.38 -1.93 -0.46; Ni -4.97 0.11 -4.50; C -5.76 2.37 2.54; Si 4.50 -2.26 4.47; C 5.49 2.95 2.55; Si 6.20 -1.71 2.01; Al -6.41 2.08 -0.47; Si -3.67 -3.42 4.52; Al 2.22 0.13 -6.42; C -4.37 1.21 5.08; C 3.82 2.39 5.11; Ni 0.79 2.15 -6.46; Al -6.42 0.08 -2.41; Al 5.14 -3.99 -2.46; Ni 3.69 -3.95 -4.45; C 6.56 0.05 2.58; C 4.85 -0.52 5.10; Ni -2.09 -1.89 -6.47; Al 5.12 -1.92 -4.49; Al 5.07 2.11 -4.47; Ni -2.07 2.12 -6.48; Si -1.29 0.64 7.04; Si 1.78 0.06 7.05; Ni 6.57 -2.02 -2.53; Ni 6.55 2.14 -2.53; Si -0.27 -2.24 7.03; Al -3.51 0.11 -6.51; Al -0.66 -3.95 -6.44; Si -5.74 2.37 4.45; Si 0.76 2.96 7.03; Si 5.51 2.95 4.46; Ni 3.67 -1.92 -6.47; C 0.08 -0.51 7.70; Ni 3.65 2.16 -6.49; Ni -4.95 -3.97 -4.47; C -6.75 -2.85 2.59; Ni 6.64 -4.05 -0.43; Al -6.32 -3.96 -2.43; Al 2.23 -3.94 -6.43; Ni 6.52 0.11 -4.43; Si 6.55 0.06 4.49; Si -3.34 -1.67 7.01; Si 2.81 -2.82 7.01; C -0.94 2.38 7.64; Al -6.37 -1.92 -4.56; Al -6.37 2.12 -4.52; C 2.13 1.81 7.64; Si -7.14 3.54 1.86; Si -2.31 3.53 7.01; C -3.00 0.07 7.64; Al 5.08 0.12 -6.48; C -6.41 -1.10 5.08; Si -4.37 1.22 6.98; Si 3.83 2.38 7.00; C 3.15 -1.10 7.66; C -1.96 -2.82 7.64; Al -3.50 -3.94 -6.51; C 1.11 -3.39 7.63; Ni -4.93 2.12 -6.51; Ni -4.94 -1.89 -6.60; C -5.38 4.10 5.10; C 5.86 -3.41 5.09; Si 4.85 -0.52 7.00; Ni 0.76 0.13 -8.50; Si -6.75 -2.85 4.48; Al -0.61 -1.92 -8.38; C 6.88 1.80 5.07; Ni -2.04 0.06 -8.50; Al -0.61 2.12 -8.48; Al 2.19 -1.86 -8.36; Ni 6.55 -3.97 -4.48; Al 2.19 2.18 -8.48; C -4.01 2.95 7.61; Al 5.10 -3.92 -6.49; Al -6.40 0.11 -6.53; Ni 3.58 0.18 -8.53; C 5.20 1.23 7.58; Ni 0.81 -3.91 -8.45; C -5.05 -2.23 7.60; Al -3.47 2.11 -8.50; Al -3.46 -1.94 -8.57; Ni 6.51 2.16 -6.50; Ni 6.52 -1.92 -6.58; Si -6.41 -1.09 6.98; C 4.17 4.13 7.61; Si 0.08 -0.52 9.61; Ni -2.01 -3.97 -8.55; Si -5.38 4.11 6.99; C -6.07 0.65 7.58; Si 5.87 -3.41 6.98; Si -0.95 2.39 9.53; Ni -4.95 0.11 -8.55; Al -6.34 -3.92 -6.54; Si 2.16 1.84 9.53; Si 6.89 1.81 6.97; C 6.21 -1.67 7.61; Ni 3.64 -3.86 -8.45; Si -3.02 0.07 9.52; Al 5.05 -1.84 -8.54; Al 5.05 2.20 -8.49; Si -2.00 -2.80 9.53; Si 1.11 -3.41 9.49; Si 3.17 -1.10 9.58; C 0.44 1.26 10.18; C -1.66 -1.06 10.21; C 1.46 -1.69 10.26; Ni 0.81 -1.89 -10.30; Al -0.63 0.10 -10.61; C -2.64 1.80 10.16; Ni -4.88 -3.94 -8.61; C 3.53 0.67 10.06; Al 2.14 0.21 -10.49; Ni -1.79 -1.96 -10.41; Si -4.02 2.95 9.51; Ni 6.45 0.16 -8.59; Ni -2.02 1.96 -10.41; Ni 0.80 2.16 -10.59; Al -6.37 2.16 -8.52; Si 5.21 1.25 9.47; Al -6.37 -1.89 -8.64; C -7.08 3.54 7.59; Si -5.04 -2.24 9.50; C -0.60 4.12 10.17; C 2.48 3.57 10.14; Ni 3.41 -1.83 -10.37; Al -3.51 0.04 -10.55; Si 4.20 4.10 9.50; Al -0.53 -4.01 -10.46; C -4.73 -0.48 10.16; C -3.69 -3.40 10.04; Si -6.07 0.66 9.47; Ni 3.59 2.37 -10.42; Al 2.23 -3.85 -10.47; C 4.55 -2.25 10.19; Ni 6.53 -3.89 -8.54; Si 6.24 -1.68 9.51; Al 4.93 0.25 -10.53; Ni -4.89 2.05 -10.42; Al -3.35 -4.03 -10.55; Ni -4.77 -1.98 -10.60; C -5.71 2.38 10.09; C 5.56 2.97 10.09; C 6.55 0.07 10.10; Al 5.07 -3.78 -10.48; Si -7.07 3.52 9.49; Al -6.47 0.20 -10.55; C -6.73 -2.81 10.10; Ni 6.45 2.28 -10.42; Ni 6.38 -1.79 -10.59; Al -6.32 -3.93 -10.54"}, "run_times": ["relaxations with the learned potential PET-MAD, which propose the guest's sites, 3 runs (128 to 232 atoms): 58 to 625 s each on 16 vCPUs (AMD EPYC, Intel Xeon).", "r²SCAN relaxation, 14 runs (128 to 232 atoms): 86 to 1,319 s each on 8 vCPUs (AMD EPYC, Intel Xeon).", "r²SCAN single point, with a search for lower electronic states, in the DFT code, 4 runs (128 to 232 atoms): 30 to 196 s each on one H200.", "PBEsol stresses of the perfect crystal, for its lattice, in the DFT code (2 atoms): 5 s on 16 vCPUs (AMD EPYC).", "PBEsol single point, with a search for lower electronic states, in the DFT code (128 atoms): 65 s on 16 vCPUs (AMD EPYC).", "PBEsol single point, with a search for lower electronic states, in the DFT code, 3 runs (128 to 232 atoms): 18 to 26 s each on one H200.", "RPBE stresses of the perfect crystal, for its lattice, in the DFT code (2 atoms): 7 s on 16 vCPUs (AMD EPYC).", "RPBE single point, with a search for lower electronic states, in the DFT code (128 atoms): 78 s on 16 vCPUs (Intel Xeon).", "RPBE single point, with a search for lower electronic states, in the DFT code, 3 runs (128 to 232 atoms): 18 to 26 s each on one H200.", "r²SCAN single point, with a search for lower electronic states, in the DFT code, 8 runs (232 atoms): 607 to 1,755 s each on 16 vCPUs (AMD EPYC, Intel Xeon).", "PBEsol single point, with a search for lower electronic states, in the DFT code, 3 runs (232 atoms): 23 to 78 s each on one H100.", "RPBE single point, with a search for lower electronic states, in the DFT code, 3 runs (232 atoms): 23 to 85 s each on one H100.", "r²SCAN relaxation, 2 runs (232 atoms): 18 to 28 s each on one H200.", "r²SCAN relaxation, 4 runs (232 atoms): 421 to 727 s each on 16 vCPUs (AMD EPYC, Intel Xeon).", "r²SCAN single point, with a search for lower electronic states, in the DFT code, 6 runs (232 atoms): 110 to 197 s each on one H100.", "r²SCAN relaxation, 3 runs (232 atoms): 19 to 23 s each on one H100."]}